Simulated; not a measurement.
{"formula": "C11H12N4O", "space_group": "C2/c", "property": "band gap", "method": {"name": "HSE06, without phonons or spin–orbit coupling, but for the values that name the coupling", "program": "dft", "known_error": "In our tests on crystals of molecules or rare-gas atoms, HSE06's gap was 2 to 4.6 eV narrower than our G₀W₀'s and 3.8 narrower than one measured band gap, though 0.3 above one edge of absorption."}, "notes": ["HSE06's band edges were sought on its k-mesh, at points where the ground state's bands lie at or near their edges, and where its own levels pointed to a narrower gap. So a place that symmetry doesn't fix is usually taken from those bands, and is only rough.", "Coordinates of k are in the reciprocal axes of the conventional cell."], "structure": {"cell": {"a": 14.342, "b": 4.549, "c": 15.879, "beta": 108.52}, "sites": [["C", "4e", 0, -0.0197, 0.25], ["C", "8f", 0.095, 0.2943, 0.0087], ["C", "8f", 0.139, 0.5008, 0.4688], ["C", "8f", 0.2103, 0.363, 0.1437], ["C", "8f", 0.2245, 0.3577, 0.5197], ["C", "8f", 0.2402, 0.0699, 0.39], ["H", "8f", 0.0293, 0.1803, 0.969], ["H", "8f", 0.0483, 0.3957, 0.7062], ["H", "8f", 0.0799, 0.0568, 0.6656], ["H", "8f", 0.1055, 0.4571, 0.3986], ["H", "8f", 0.1743, 0.1695, 0.3455], ["H", "8f", 0.2379, 0.3041, 0.2136], ["O", "4e", 0, 0.2565, 0.25], ["N", "8f", 0.0515, 0.1727, 0.7069], ["N", "8f", 0.129, 0.2241, 0.0947]], "relaxed_in": "r²SCAN+rVV10", "starting_structure": "a measured one from the Crystallography Open Database"}, "values": {"band_gap_eV": 4.07, "gap_type": "indirect, but nearly direct", "valence_top_at": "zone-boundary point k = (0.5, 0.5, 0)", "conduction_bottom_at": "near k = (0.05, 0.46, −0.03)", "least_direct_gap_eV": 4.08, "least_direct_gap_at": "zone-boundary point k = (0.5, 0.5, −0.5)", "band_gap_with_spin_orbit_eV": 4.07}, "ground_state": {"method": "r²SCAN+rVV10", "program": "dft", "energy_above_hull_meV_per_atom": 155, "band_gap_eV": 3.21, "magnetic_order": "none"}, "notes_on_the_results": {"notes": ["At their nearest, the two edges' k-points lie 0.22 Å⁻¹ apart.", "Spin–orbit coupling doesn't change the gap in r²SCAN on this structure, and so is taken not to change HSE06's.", "The remaining notes are on the crystal's structure and ground state.", "Its volume ends 7% smaller than in the measured structure from which it began. The calculation leaves out thermal and zero-point expansion."]}, "run_times": {"this_property": ["HSE06 single point with band energies (56 atoms, 15 k-points, bands at 9 k-points): 92 s on 16 vCPUs (Intel Xeon).", "r²SCAN single point, 2 runs (56 atoms): 6 s (25 k-points) and 30 s (108 k-points) on 16 vCPUs (Intel Xeon).", "r²SCAN single point with band energies, 3 runs (56 atoms, 25 k-points): from 12 s (bands at 51 k-points) to 14 s (bands at 30 k-points) on 16 vCPUs (Intel Xeon), summing to 40 s.", "r²SCAN+SOC single point with band energies (56 atoms, 25 k-points, with a search for the band edges over many further k-points): 15 s on 16 vCPUs (Intel Xeon).", "Together these used 49 vCPU-minutes.", "Of these, the runs added for a study of the band edges with spin–orbit coupling (methods run: r²SCAN, r²SCAN+SOC) used 24 vCPU-minutes.", "A calculation may also rest on runs that weren't added for it."]}}